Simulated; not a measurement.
{"formula": "Ta2MnFe3", "space_group": "R-3m", "property": "magnetocrystalline anisotropy and orbital moments", "method": {"name": "r²SCAN with spin–orbit coupling, in the projected form, by second variation, summed by tetrahedra, without the spins' canting", "program": "dft", "known_error": "On 20 ferromagnetic metals in our tests, given their measured structures and orders, it had the measured easy direction for 16 and the anisotropy constant within a factor of two for 10, but another order can reverse its sign. r²SCAN has no unique form for spins that can tilt. On 60 random magnets with small cells, in the DFT code but with smearing, older PAW data and coarser k-meshes, the spin–orbit part in its multicollinear form, which we trust less, differed from the projected form's by a median of 21%, and had the other sign for 6."}, "notes": ["With so heavy an element, second variation can be a third off a self-consistent result.", "The anisotropy is for 0 K, and includes the dipolar energy. We haven't tested the orbital moments against measurements.", "The remaining notes are on the crystal's structure and ground state.", "r²SCAN puts the magnetic metals Cr, Fe and Co too low in energy beside many of their compounds, so one that has been made can seem unstable, most of all where that element is among its competing phases.", "r²SCAN can give a metal moments that are too large, or that the real one lacks, and can choose the wrong order."], "structure": {"cell": {"a": 4.825, "c": 11.995}, "sites": [["Ta", "6c", 0, 0, 0.3754], ["Mn", "3a", 0, 0, 0], ["Fe", "9d", 0.5, 0, 0.5]], "relaxed_in": "r²SCAN", "starting_structure": "a calculated one from the Alexandria database"}, "values": {"anisotropy_constant_MJ_per_m3": -5.55, "anisotropy_energy_meV_per_magnetic_atom": -0.7, "easy_plane_at_right_angles_to": "c", "direction_is_clear_of_the_k_point_error": true, "field_that_turns_it_out_of_the_plane_T": 13, "spin_magnetisation_T": 1.08, "orbital_moments_μB": {"spins along c": {"Ta": -0.015, "Mn": 0.006, "Fe": 0.049}, "spins along a": {"Ta": -0.013, "Mn": -0.004, "Fe": 0.062}}}, "ground_state": {"method": "r²SCAN", "program": "dft", "energy_above_hull_meV_per_atom": 18, "magnetic_order": "ferromagnetic"}, "notes_on_the_results": {"notes": ["Spin–orbit coupling is added to the collinear state by second variation. In r²SCAN the spin moments within atomic spheres are Ta −0.42, Mn 2.21, Fe 2.27 μB. The magnetic atoms are taken to be those of Mn and Fe.", "The spins lie in the plane at right angles to c. Along c they cost 0.70 meV per magnetic atom more, so K = −5.55 MJ/m³, to within about 0.16 from the k-points and how they are summed.", "In meV per magnetic atom, the energy along a less that along c is made of −0.66 from spin–orbit coupling in second variation with smearing, −0.04 from removing the smearing and +0.00 from the dipolar fields between the atoms (without a sample's shape). Half the change in each element's spin–orbit energy is Ta −0.63, Mn −0.14, Fe +0.04. That splits what two elements cause together equally between them, and would add up to the first part if second order were exact.", "Orbital moments are means over a site's atoms, projected on orthogonalised (Löwdin) atomic orbitals, in second variation, and positive where parallel to the atom's spin.", "As a magnet it has no easy axis, and so no magnetic hardness.", "The dipolar part is summed over the spin density of the run without spin–orbit coupling. It leaves out each atom's field on itself, taking an atom to be all the points that lie nearest to it.", "In its projected form, r²SCAN sees the spin density only along the direction that is being tested, so a tilt of the spins away from that direction has no exchange field. Symmetry lets the spins cant when they lie along some of these directions. The projected form leaves out the energy of that canting, which can exceed the whole anisotropy, and reverse its sign.", "The finest k-mesh has 4,096 points. The directions' energies are summed on it by tetrahedra, which have no smearing but converge more slowly with the k-mesh. The density, the spin and orbital moments and the elements' shares have a Gaussian smearing of 0.1 eV. The PAW data and the cutoff, of 561 eV, are the defaults of the DFT code."]}, "run_times": {"this_property": ["r²SCAN single point (6 atoms, 8×8×8 k-mesh, spin-polarised): 20 s on 4 vCPUs (Intel Xeon).", "NumPy and SciPy, dipolar sum over the spin density: 3 s on 4 vCPUs (Intel Xeon).", "r²SCAN single point with force-theorem magnetic anisotropy, continued from the converged state (6 atoms, 8×8×8 k-mesh, 16×16×16 k-mesh for the non-self-consistent bands, spin-polarised): 2.9 min on 4 vCPUs (Intel Xeon).", "Together these used 13 vCPU-minutes."]}}